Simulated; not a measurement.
{"step": "CH3C* → CH2C* + H*", "face": "NbSi₂(10-12)", "about": "Part of a network of reactions for the thermal atomic layer deposition of NbSi2 on itself. The slab was cut from the crystal at rev-vdW-DF2's lattice (a = 4.810, c = 6.607 Å), and is 7.6 Å thick, with its lowest 52% of atoms held and Si outermost. In rev-vdW-DF2 it had the lowest surface energy, by only 1 to 3%, of 24 endings of 6 low-index faces that aren't polar, each in its smallest cell, at chemical potentials midway between those of the film's equilibria with its two neighbouring solids. In rev-vdW-DF2's tests of this slab with Cl, CO and an adatom, a finer k-mesh than the energies' moved an energy of adsorption by up to 0.006 eV (0.5%), a wider cell (where the site was the same) by 0.01 eV (1.0%), and more held layers by 0.03 eV (2.5%), where the percentages are of those energies' mean size.", "method": "Plane-wave PAW DFT in our DFT code. rev-vdW-DF2 made the structures and vibrations, from starts that learned potentials proposed, and r²SCAN+rVV10, optB88-vdW and RPBE are single points on those structures. optB88-vdW is close kin to rev-vdW-DF2, so their agreement shows little, and RPBE has no dispersion, so it binds large fragments too weakly. A star marks what is adsorbed. Each fragment is alone in its cell on a clean face, where a film that grows is crowded and rough. Energies are electronic, with no zero-point energy unless they say so. The slab is Nb27Si60, with its lowest 45 atoms held, in a cell of 1.53 nm² by 22.5 Å, with a dipole correction. Its k-mesh is 2×2 shifted for structures and 3×3 shifted for energies, which are extrapolated from a Gaussian smearing of 0.2 eV. Each energy had a search for lower electronic states. rev-vdW-DF2's also tested for a magnet, and the other methods have spin only where it found one. Wavenumbers are with the slab held still, so by the reduced mass the stretch of a bond to one of its atoms is too low, by up to about half where that atom is much the lighter. Reactants and products are each at their lowest found, and apart, from runs that aren't among those timed here. Atoms count as bonded within 1.22 times the sum of their covalent radii plus 0.1 Å, and hollows of different stacking aren't told apart.", "search": "The learned potential PET-MAD began 18 scans and 40 guesses with the bonds half made, and refined the lowest, which it also tried at 24 other places. Another learned potential climbed from 32 copies of the lowest tops. DFT tried 4 of the lowest paths, and a lower one may exist. Moves between sites and conformers are taken to be faster than the step. One calculator jumped between all these structures, which is the likely cause of any warning on its trajectory's energy.", "known_errors": ["Against 15 barriers of small molecules on Ru, Rh, Ir and NiAl, derived from measurements (three are those of functionals that match molecular beams, one of them RPBE), the mean absolute error was 0.41 eV (46% of the mean size) in rev-vdW-DF2, 0.50 (55%) in r²SCAN+rVV10, 0.35 (39%) in optB88-vdW and 0.16 (18%) in RPBE. On average rev-vdW-DF2 put the 7 from the gas 0.56 eV (77%) too low, the 5 splittings on the surface 0.29 eV (31%) too low and the 3 recombinations 0.28 eV (22%) too high. In rev-vdW-DF2, 29 differences between them of over 0.2 eV (0.87 on average) were 58% off, and 86% had the right sign. So rev-vdW-DF2 missed our pass mark (0.2 eV and 25%, with differences under 50% off and 85% right in sign). RPBE met it. Trends between faces are barely tested. No measured case had a halogen, a precursor or a large ligand, or was on Mo or a silicide.", "A random 162 steps were searched again on PET-MAD alone, about three times as hard and from another seed. In rev-vdW-DF2 its top was over 0.1 eV lower (about 14% of a typical barrier) in 24, and that much higher in 11. Only 10 of the lower ones were converged saddles that lead to the products, and those were at most 0.5 eV lower.", "As a test of the program alone, VASP made r²SCAN+rVV10 single points on the same structures for 1099 steps of smaller fragments without spin. Its barriers differed from our DFT code's by a mean 0.004 eV (0.6% of their mean size), and by at most 0.03."], "outcome": "The top is a saddle that was converged on DFT's forces, with a negative curvature along its mode. DFT relaxations from its two sides gave the structures before and after it. Those could stop at 0.05 eV/Å, so either may be a shelf and no true minimum.", "top_above_the_reactants_eV": {"rev-vdW-DF2": 0.81, "r²SCAN+rVV10": 0.86, "optB88-vdW": 0.88, "RPBE": 1.0, "range": "0.19 eV, 21% of their mean size (0.07 eV without RPBE)"}, "reaction_energy_eV": {"rev-vdW-DF2": 0.03, "r²SCAN+rVV10": 0.04, "optB88-vdW": 0.1, "RPBE": 0.24, "range": "0.21 eV, 205% of their mean size (0.07 eV without RPBE)", "signs": "too near zero to tell"}, "rates": {"about": "By transition-state theory, at kT/h over the highest in free energy of the top and the two sides, with no tunnelling, diffusion or count of equivalent paths. Where two fragments meet, a constant is per site, and is to be multiplied by both coverages. The adsorbate's atoms vibrate harmonically on a rigid slab, with imaginary modes and those under 50 cm⁻¹ raised to that, which understates the entropy of what is loosely bound.", "°C": [200, 300, 400], "forward": {"rev-vdW-DF2_zero_point_change_to_the_top_eV": -0.16, "rev-vdW-DF2_prefactor_over_the_top_at_300_°C_per_s": "3.1e+12", "log10_rate_constant_per_s": {"rev-vdW-DF2": [5.6, 6.8, 7.7], "r²SCAN+rVV10": [5.0, 6.3, 7.3], "optB88-vdW": [4.8, 6.2, 7.2], "RPBE": [3.5, 5.1, 6.3], "range": [2.1, 1.7, 1.4], "range_without_RPBE": [0.8, 0.6, 0.5]}}, "backward": {"rev-vdW-DF2_zero_point_change_to_the_top_eV": -0.04, "rev-vdW-DF2_prefactor_over_the_top_at_300_°C_per_s": "8.4e+12", "log10_rate_constant_per_s": {"rev-vdW-DF2": [4.9, 6.4, 7.4], "r²SCAN+rVV10": [4.5, 6.0, 7.1], "optB88-vdW": [4.9, 6.3, 7.4], "RPBE": [5.2, 6.6, 7.6], "range": [0.7, 0.6, 0.5], "range_without_RPBE": [0.4, 0.4, 0.3]}}}, "in_rev-vdW-DF2": {"apart": {"CH3C*": "C to 1 Nb and 2 Si", "CH2C*": "C to 2 Nb and 1 Si; C to 1 Nb", "H*": "H to 1 Nb and 1 Si"}, "along_the_path": {"before": {"eV_against_the_top_on_the_structures_mesh": -0.37, "parting_C2–H5_Å": 1.15, "bonded": "C to 2 Nb and 1 Si; C to 1 Nb; H to 1 Nb"}, "top": {"eV_against_the_top_on_the_structures_mesh": 0.0, "parting_C2–H5_Å": 1.62, "bonded": "C to 2 Nb and 1 Si; C to 1 Nb; H to 1 Nb and 1 Si"}, "after": {"eV_against_the_top_on_the_structures_mesh": -0.11, "parting_C2–H5_Å": 2.27, "bonded": "C to 2 Nb and 1 Si; C to 1 Nb; H to 1 Nb and 1 Si"}}, "at_the_top": {"bonds_to_the_slab_Å": {"C1–Si(s)": [1.8], "C1–Nb(s)": [2.23, 2.29], "C2–Nb(s)": [2.56], "H5–Si(s)": [1.81], "H5–Nb(s)": [1.97]}, "own_bonds_Å": {"C1–C2": 1.41, "C2–H3": 1.1, "C2–H4": 1.1}, "bader_charge_e": -1.61, "bader_charges_e": {"C1": -1.33, "C2": -0.1, "H3": 0.05, "H4": 0.05, "H5": -0.28}, "work_function_eV": {"clean": 4.98, "with_it": 4.7}, "d_band_centre_of_the_bonded_atoms_when_clean_eV": 0.6, "largest_move_of_a_slab_atom_Å": 0.39, "wavenumbers_cm-1": "752i 198 297 362 426 524 572 861 1028 1041 1279 1347 1425 2949 3038", "structure_Å": "C1 0.00 0.00 0.18; C2 0.89 0.44 1.18; H3 0.82 1.49 1.50; H4 1.27 -0.24 1.95; H5 2.26 0.95 0.48; Nb(s) -1.11 0.92 -1.52; Nb(s) 1.90 -0.18 -1.09; Si(s) -0.71 -1.61 -0.23; Si(s) 2.89 2.33 -0.52"}}, "run_times": ["a search for a fragment's poses with the learned potential PET-MAD (92 atoms): 173 s on 16 vCPUs (AMD EPYC).", "a search for a step's saddles with the learned potential PET-MAD (92 atoms): 511 s on 16 vCPUs (Intel Xeon).", "rev-vdW-DF2 search for a saddle and its ends in our DFT code, with the learned potential PET-MAD choosing the steps, 2 runs (92 atoms): 517 to 2,306 s each on 16 vCPUs (AMD EPYC, Intel Xeon).", "rev-vdW-DF2 relaxation of a slab in our DFT code (87 atoms): 33 s on 16 vCPUs (AMD EPYC).", "rev-vdW-DF2 single point on a slab in our DFT code, with a search for lower electronic states, 3 runs (87 to 92 atoms): 16 to 261 s each on 16 vCPUs (AMD EPYC, Intel Xeon).", "r²SCAN+rVV10 single point on a slab in our DFT code, with a search for lower electronic states, 2 runs (87 to 92 atoms): 126 to 143 s each on 16 vCPUs (AMD EPYC).", "optB88-vdW single point on a slab in our DFT code, with a search for lower electronic states, 2 runs (87 to 92 atoms): 36 to 151 s each on 16 vCPUs (AMD EPYC, Intel Xeon).", "RPBE single point on a slab in our DFT code, with a search for lower electronic states, 2 runs (87 to 92 atoms): 31 to 36 s each on 16 vCPUs (AMD EPYC).", "searches for saddles and their ends with a learned potential, and not DFT (92 atoms): 6 s on one shared H100.", "rev-vdW-DF2 force constants of an adsorbate by finite differences in our DFT code (92 atoms): 972 s on 16 vCPUs (Intel Xeon)."]}